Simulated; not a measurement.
{"formula": "Sc2Rh5SiB2", "space_group": "P4/mbm", "property": "Seebeck coefficient against doping and temperature", "of": {"carriers": "electrons"}, "method": {"name": "Boltzmann equation at a constant relaxation time, on HSE06's bands with spin–orbit coupling, as our own script fitted them to its levels and r²SCAN's", "program": "The DFT code and BoltzTraP2 26.3.1", "known_error": "In our tests on five undoped semimetals at 300 K, it had the wrong sign in two, and missed the measured coefficients by 8 to 79 μV/K, while it gave another, Fe₂VAl, a false gap of about 1 eV. In later tests with the DFT code on ScAs and WSi₂, whose bands overlap by over 1 eV, it had the right signs, and missed their small coefficients by up to 7 μV/K. Our only test on a doped crystal whose bands overlap by over 0.1 eV in r²SCAN was Cu₃SbSe₄, which is really a semiconductor, and there it missed measured coefficients by up to 370 μV/K. Our checks add no k-points between the lines that a note describes, so a value can occasionally be off by several times what they show, above all where many bands cross near an edge, as in a supercell."}, "notes": ["Each mass is that of one parabolic band with as many electrons and the same conductivity or Seebeck coefficient. Those are of the electrons alone, and count the undoped crystal's own among them.", "The values without an axis are for grains of all orientations side by side.", "While one sign of carrier conducts, the coefficient depends on how the relaxation time changes with energy, and not on its length. The second set of values has scattering in proportion to the density of states, which in doped crystals missed measurements by more, nearly always falling short, and sometimes had the wrong sign. Among undoped semimetals it had the measured sign in CoSi, NbP, NbAs, TaAs and ScAs, but on r²SCAN's bands not in Fe₂VAl.", "Doping only moves the Fermi level in the static crystal's bands, which is crude at 10²¹ per cm³. Phonon drag and polarons are left out, and whether the crystal can be so doped or so heated isn't calculated."], "caution": "Some of these results are doubtful; see the notes after them.", "structure": {"cell": {"a": 9.106, "c": 3.105}, "sites": [["Sc", "4g", 0.1745, 0.6745, 0], ["Rh", "2c", 0, 0.5, 0.5], ["Rh", "8j", 0.071, 0.2123, 0.5], ["Si", "2a", 0, 0, 0], ["B", "4g", 0.3759, 0.8759, 0]], "relaxed_in": "r²SCAN", "starting_structure": "a calculated one from the Materials Cloud three-dimensional crystals database, as copied in the data set Massive Atomic Diversity"}, "values": {"net_doping_per_cm3": [1e+18, 1e+19, 1e+20, 1e+21], "seebeck_coefficient_microvolt_per_K": {"300 K": [-9, -9, -9, -5], "600 K": [-18, -18, -18, -12], "900 K": [-26, -26, -25, -19]}, "seebeck_coefficient_with_scattering_by_density_of_states_microvolt_per_K": {"300 K": [-12, -12, -11, -2], "600 K": [-18, -18, -17, -7], "900 K": [-23, -23, -22, -11]}, "seebeck_coefficient_by_axis_microvolt_per_K": {"a": {"300 K": [-7, -7, -7, -9], "600 K": [-17, -17, -18, -19], "900 K": [-27, -27, -27, -32]}, "c": {"300 K": [-10, -10, -9, -4], "600 K": [-18, -18, -18, -11], "900 K": [-25, -25, -25, -17]}}, "conductivity_over_relaxation_time_1e18_per_ohm_m_s": {"300 K": [250, 250, 250, 270], "600 K": [250, 250, 250, 270], "900 K": [240, 240, 240, 260]}, "conductivity_over_relaxation_time_by_axis_1e18_per_ohm_m_s": {"a": {"300 K": [45, 45, 45, 49], "600 K": [45, 45, 46, 50], "900 K": [46, 46, 46, 51]}, "c": {"300 K": [660, 660, 670, 720], "600 K": [650, 650, 660, 700], "900 K": [630, 630, 640, 690]}}, "undoped_seebeck_coefficient_microvolt_per_K": {"300 K": -9, "600 K": -18, "900 K": -26}, "undoped_seebeck_coefficient_with_scattering_by_density_of_states_microvolt_per_K": {"300 K": -12, "600 K": -18, "900 K": -23}, "undoped_seebeck_coefficient_by_axis_microvolt_per_K": {"a": {"300 K": -7, "600 K": -17, "900 K": -27}, "c": {"300 K": -10, "600 K": -18, "900 K": -25}}, "undoped_conductivity_over_relaxation_time_1e18_per_ohm_m_s": {"300 K": 250, "600 K": 250, "900 K": 240}, "undoped_conductivity_over_relaxation_time_by_axis_1e18_per_ohm_m_s": {"a": {"300 K": 45, "600 K": 45, "900 K": 46}, "c": {"300 K": 660, "600 K": 650, "900 K": 630}}, "undoped_carriers_of_each_sign_per_cm3": {"300 K": 5.4e+21, "600 K": 5.4e+21, "900 K": 5.4e+21}, "fermi_level_above_the_conduction_band_bottom_eV": {"300 K": [0.78, 0.78, 0.78, 0.86], "600 K": [0.78, 0.78, 0.78, 0.86], "900 K": [0.78, 0.78, 0.78, 0.86]}, "conductivity_mass_in_electron_masses": {"300 K": [0.74, 0.74, 0.74, 0.78], "600 K": [0.76, 0.76, 0.76, 0.79], "900 K": [0.78, 0.78, 0.78, 0.81]}, "seebeck_mass_in_electron_masses": {"300 K": [1.1, 1.1, 1.0, 0.58], "600 K": [1.1, 1.1, 1.0, 0.72], "900 K": [1.1, 1.1, 1.0, 0.81]}, "highest_power_factor_over_relaxation_time_1e10_W_per_m_K2_s": {"300 K": 2.2, "600 K": 8.2, "900 K": 16}, "doping_at_that_power_factor_per_cm3": {"300 K": 1e+17, "600 K": 1e+17, "900 K": 1e+17}, "seebeck_coefficient_at_that_power_factor_microvolt_per_K": {"300 K": -9, "600 K": -18, "900 K": -26}, "overlap_of_these_bands_eV": 1.91}, "ground_state": {"method": "r²SCAN", "program": "dft", "energy_above_hull_meV_per_atom": 0, "magnetic_order": "none"}, "notes_on_the_results": {"notes": ["The bands are r²SCAN's, corrected by a fit to HSE06's own levels at 63 k-points. Near the edges the fit misses a point that is left out of it by about 16 meV, on average.", "The bands have an overlap of 1.91 eV. A narrow gap or an overlap can change much with the method, and these results with it.", "Within 0.3 eV of their bottom, the conduction bands have minima at a point near k = (0.5, 0.21, 0.48) (8 valleys). Here k is in the reciprocal axes of the conventional cell. Valleys with a barrier of under 15 meV between them count as one. Where two bands cross, the interpolation can make the crossing look like a valley.", "The sums count the calculated bands' states within 1.2 eV of the band edges, with BoltzTraP2's limit on the Fermi function's argument (fd._FD_XMAX) set to 60. For the second set, our script finds the mean squared velocity at each energy in bins of 0.005 meV, on up to eight randomly shifted k-meshes.", "BoltzTraP2 interpolated the bands from 1,337 k-points that symmetry leaves distinct, and misses further points in and around the overlap by about 3 meV. The crystal's lattice planes lie up to 9.1 Å apart, so each k-point near a band edge was put on a line of 12 across the zone, at right angles to those planes. As a check, the sums were repeated with lines of half as many, and on a coarser mesh of the interpolated bands, each time with other random shifts. That changes the given tables of Seebeck coefficients and conductivities by 1% or less, with a coefficient's size taken as at least 86 μV/K and at most 500.", "If the real crystal has a gap, even HSE06 may leave it too narrow or closed, since the structure was relaxed without one, which can move the bonds that set it.", "The undoped crystal's own electrons and holes change the coefficient by 10 μV/K or more up to 10²¹ per cm³ at 300 K, up to 10²¹ at 600 K and up to 10²¹ at 900 K, and the second set's often at heavier doping and lower temperature too. Those values hang on the overlap, and on giving electrons and holes the same relaxation time.", "The undoped values hang on the overlap, and the coefficient above all on the assumption that electrons and holes have the same relaxation time.", "The highest power factor is sought among the dopings of 10¹⁷ to 10²¹ per cm³ that give the coefficient the carriers' own sign, and leave the Fermi level within 0.5 eV of the overlap. At 300, 600 and 900 K it is still rising at one of those limits. At 300, 600 and 900 K its coefficient is under 100 μV/K in size, so the carriers' own conduction of heat would leave a poor thermoelectric."]}, "run_times": {"this_property": ["r²SCAN+SOC single point with band energies, 20 runs (20 atoms, 224 k-points): from 30 s (bands at 9 k-points) to 66 s (bands at 51 k-points) on 16 vCPUs (AMD EPYC), summing to 18 min.", "Gaussian-process model of a hybrid's correction to the bands, 5 runs: 1 to 3 s each on 4 vCPUs, summing to 10 s.", "HSE06+SOC single point with band energies, 9 runs (20 atoms, 20 k-points, bands at 6 k-points, light settings): 68 to 94 s each on 32 vCPUs (AMD EPYC), summing to 12 min.", "r²SCAN+SOC single point with band energies, 12 runs (20 atoms, 224 k-points): from 67 s to 4.7 min (both of those: bands at 59 k-points) on 16 vCPUs (Intel Xeon), summing to 26 min.", "BoltzTraP2, band interpolation and Boltzmann transport, 3 runs (20 atoms, 28 bands): from 85 s (1,141 irreducible k-points) to 1.8 min (1,337 irreducible k-points) on 4 vCPUs, summing to 4.7 min.", "BoltzTraP2, band interpolation and search for valleys (20 atoms, 28 bands, 639 irreducible k-points): 12 s on 4 vCPUs (Intel Xeon).", "Together these used 18 vCPU-hours."]}}